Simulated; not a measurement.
{"formula": "Nb2Pd8In", "space_group": "C2/m", "property": "Bader charges", "method": {"name": "r²SCAN, with Bader's analysis of the density", "program": "our DFT code", "known_error": "In our tests on over 100 crystals, our DFT code's and VASP's mean charges of an element differed by 0.01 e in the median, and by about 0.3 e at most, in perchlorates, where our DFT code's match a calculation with all the electrons."}, "notes": ["Sites are numbered by element in the order of the structure's list, and are given only where an element's atoms differ by 0.05 e or more.", "A Bader charge is not an oxidation state: in a salt it's usually smaller, and in an alloy it also counts how the atoms share the space.", "Our own script averages the atoms' charges, and gives any maximum of the density on a bond between two like atoms of a non-metal or metalloid to those atoms.", "Electrons between the atoms, as in an electride, count as an atom's unless the density has a maximum there."], "values": {"mean_charges_e": {"Nb": 1.44, "Pd": -0.45, "In": 0.75}, "charges_of_unlike_sites_e": {"Pd1": -0.5, "Pd2": -0.44, "Pd3": -0.55, "Pd4": -0.33}, "mean_basin_volumes_Å3": {"Nb": 12.9, "Pd": 16.6, "In": 15.4}}, "structure": {"cell": {"a": 14.217, "b": 3.975, "c": 6.422, "beta": 106.32}, "sites": [["Nb", "4i", 0.2799, 0, 0.3407], ["Pd", "4i", 0.0976, 0, 0.4628], ["Pd", "4i", 0.1817, 0, 0.9135], ["Pd", "4i", 0.3525, 0, 0.7944], ["Pd", "4i", 0.4558, 0, 0.2716], ["In", "2a", 0, 0, 0]], "relaxed_in": "r²SCAN", "starting_structure": "a calculated one from the Alexandria database"}, "ground_state": {"method": "r²SCAN", "program": "our DFT code", "energy_above_hull_meV_per_atom": 88, "magnetic_order": "none"}, "run_times": {"this_property": ["Our DFT code, r²SCAN single point with Bader charges (11 atoms, 540 k-points): 25 s on 16 vCPUs (Intel Xeon)."]}}